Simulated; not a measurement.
{"formula": "La3RhGa", "space_group": "C2/m", "property": "plasma frequency and Fermi velocity", "method": {"name": "r²SCAN", "program": "The DFT code and BoltzTraP2 26.3.1", "known_error": "In our tests on 28 metals, its plasma frequencies missed the measured ones by 13% in the median and were mostly too high, most of all in the magnets Fe and FeSn, at 1.7 and 2.6 times the measured."}, "notes": ["BoltzTraP2 interpolated the bands from 1440 irreducible k-points. The sums over the Fermi surface are at 300 K, without spin–orbit coupling. The plasma frequency is Drude's, unscreened. All electrons are taken to have one mean free path λ, which isn't calculated. Correlations that make electrons heavier are left out.", "These are the figures of the magnetic order that is given, and can change much with that order."], "caution": "The crystal's structure or ground state is in some doubt; see the notes after the results.", "values": {"plasma_frequency_eV": 1.92, "rms_fermi_velocity_1e5_m_per_s": 2.32, "resistivity_times_mean_free_path_1e-16_ohm_m2": 33.1, "lowest_plasma_frequency_eV": 1.75, "highest_plasma_frequency_eV": 2.01, "resistivity_times_mean_free_path_along_best_axis_1e-16_ohm_m2": 30.3, "resistivity_times_mean_free_path_along_worst_axis_1e-16_ohm_m2": 40.1, "spin_polarisation_of_current_percent": -5}, "structure": {"cell": {"a": 14.794, "b": 4.542, "c": 10.199, "beta": 122.2}, "sites": [["La", "4i", 0.095, 0, 0.4416], ["La", "4i", 0.3364, 0, 0.1794], ["La", "4i", 0.3678, 0, 0.8071], ["Rh", "4i", 0.2753, 0, 0.4204], ["Ga", "4i", 0.0655, 0, 0.931]], "relaxed_in": "r²SCAN", "starting_structure": "a calculated one from the Alexandria database"}, "ground_state": {"method": "r²SCAN", "program": "dft", "energy_above_hull_meV_per_atom": 78, "magnetic_order": "ferrimagnetic", "kind_of_order_is_decided_in_this_method": false}, "notes_on_the_results": {"notes": ["The plasma frequency is 2.01 eV at 12° from a, 2.00 along b and 1.75 at 12° from the normal to the ab plane, with a root mean square of 1.92.", "The resistivity times λ is 30.3 × 10⁻¹⁶ Ω m² along b, 30.5 at 15° from a and 40.1 at 15° from the normal to the ab plane, with a harmonic mean of 33.1.", "The mean plasma frequency is 1.32 eV for the majority spin and 1.40 eV for the minority spin, which add in squares. In these sums the two spins have 0.33 and 0.44 states per eV and atom, with root-mean-square velocities of 2.45 and 2.22 × 10⁵ m/s. With one relaxation time, the current's spin polarisation is 5%, in favour of the minority spin.", "The remaining notes are on the crystal's structure and ground state.", "The magnetic order is undecided, since a rougher run with opposed spins, which are slight within the atomic spheres, ended near or below parallel spins and wasn't followed up. DFT often gives a metal weak moments that the real one lacks, so this one's may not be real."]}, "run_times": {"this_property": ["r²SCAN single point with band energies, 8 runs (10 atoms, 300 k-points, spin-polarised): from 56 s (bands at 205 k-points) to 4.2 min (bands at 518 k-points) on 16 vCPUs, summing to 18 min.", "BoltzTraP2, band interpolation and Boltzmann transport, 4 runs (10 atoms): from 4 s (15 bands, 85 irreducible k-points) to 14 s (16 bands, 1,440 irreducible k-points) on 4 vCPUs (AMD EPYC), summing to 28 s.", "Together these used 4.9 vCPU-hours."]}}